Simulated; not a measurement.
{"formula": "Ta2S3", "space_group": "P6_322", "property": "refractive index and optical absorption", "method": {"name": "r²SCAN by independent particles, moved to HSE06's gap, without excitons, local fields, phonons or spin–orbit coupling", "program": "dft", "known_error": "In our test on PbTe, whose gap spin–orbit coupling nearly closes, this method falsely made it a solar cell of 28% efficiency."}, "notes": ["In a magnet one shift for all transitions is crude, and those within an ion's own shell, which colour many such crystals, are missing.", "Spin–orbit coupling, which is left out, may change the gap and this spectrum.", "The onsets share the error of HSE06's gap. In our one test on a magnet of a 4d or 5d metal HSE06's gap was about 2 eV wider than the measured one, and in 44 magnetic insulators of 3d metals it missed by 0.7 eV on average.", "The remaining notes are on the crystal's structure and ground state.", "The magnetic orders were compared without spin–orbit coupling, which is strong on Ta, and can change which is lowest.", "r²SCAN can choose the wrong magnetic order, or give one to a crystal that really has none."], "caution": "Some of these results are doubtful; see the notes after them.", "structure": {"cell": {"a": 5.763, "c": 12.631}, "sites": [["Ta", "2a", 0, 0, 0], ["Ta", "2c", "1/3", "2/3", 0.25], ["Ta", "4f", "1/3", "2/3", 0.5024], ["S", "12i", -0.0014, 0.3316, 0.8754]], "relaxed_in": "r²SCAN", "starting_structure": "a guess, made by putting other elements into another crystal's structure, and relaxing or resizing it with learned potentials"}, "values": {"refractive_index_at_long_wavelengths": 3.94, "electronic_permittivity": 15.5, "refractive_index_at_589_nm": 4.44, "refractive_index_at_589_nm_by_polarisation": {"across c": 4.58, "along c": 4.17}, "birefringence_at_long_wavelengths": 0.046, "birefringence_at_589_nm": 0.41, "abbe_number": null, "onset_of_direct_absorption_at_1_per_μm_eV": 1.02, "onset_above_band_gap_eV": 0.54, "onset_of_direct_absorption_at_10_per_μm_eV": 1.31, "direct_absorption_at_589_nm_per_μm": 29, "efficiency_of_an_ideal_solar_cell_0.5_μm_thick_by_direct_absorption_percent": 9.5}, "ground_state": {"method": "r²SCAN", "program": "dft", "energy_above_hull_meV_per_atom": 0, "magnetic_order": "antiferromagnetic"}, "notes_on_the_results": {"notes": ["Spin–orbit coupling takes much of r²SCAN's gap, so this spectrum, which lacks it, may be far from the real one.", "Every transition is moved up by 0.37 eV, which makes the least direct gap 1.00 eV, as in HSE06. The band gap in HSE06 is 0.48 eV, and without phonons nothing is absorbed between the two.", "The transition across r²SCAN's least direct gap, at M, is weak: its Kane energy 2|p|²/m is 0.12 eV, as a mean over polarisations (0.17 across c and 0.03 along c). The first transition at that point whose mean Kane energy is 1 eV or more lies 1.00 eV higher.", "The polarisations' onsets lie close together: their spread, from where one reaches 1 per μm to where all do, is 0.07 eV.", "Up to 8 eV, the mean ε₂, smoothed, has peaks of 9.9 at 1.6 eV, 17 at 2.3 eV, 9.6 at 4.8 eV and 9.8 at 6.5 eV.", "Light of 589 nm lies above the direct gap, so the index there is the real part of a complex one, which we haven't tested and which can change fast with the wavelength. The mean index doesn't rise from 656 nm to 486, where it is 4.31 and 3.46, so it has no Abbe number.", "Sunlight (AM1.5G) offers 66.8 mA/cm² above the band gap of 0.48 eV, of which a film 500 nm thick on a mirror, with no reflection at its front, absorbs 47.0 by direct transitions. With only the radiative loss of a perfect absorber with that gap, a film's efficiency would be 9.5%. With so indirect a gap a real film also absorbs with a phonon's help, as silicon does, and could be far more efficient.", "HSE06 can hold up moments and open a false gap in a compound of a 4d or 5d metal that is really a metal, as many ruthenates and molybdates are.", "The remaining notes are on the crystal's structure and ground state.", "Calculated moments can open a gap as narrow as this crystal's in one that is really a metal, as r²SCAN's do in TaSe₂, though a real gap may also be wider."]}, "run_times": {"this_property": ["HSE06 single point with band energies, 2 runs (20 atoms, 32 k-points, spin-polarised): 81 s (bands at 2 k-points) and 1.9 min (bands at 3 k-points) on 16 vCPUs (AMD EPYC).", "PBEsol+U single point, 2 runs (20 atoms, 18 k-points, spin-polarised): 16 to 17 s each on 4 vCPUs (AMD EPYC).", "PBEsol+U search for the lowest filling of the orbitals (20 atoms, 18 k-points, spin-polarised, light settings): 13 s on 4 vCPUs (AMD EPYC).", "HSE06 single point with band energies (20 atoms, 32 k-points, bands at 2 k-points, spin-polarised): 2.1 min on 32 vCPUs (AMD EPYC).", "r²SCAN single point with independent-particle optics, 2 runs (20 atoms, 147 k-points, spin-polarised): 58 s (1 k-point for the optics, 68 empty bands) and 16 min (112 empty bands) on 16 vCPUs (AMD EPYC).", "Together these used 6.5 vCPU-hours."]}}